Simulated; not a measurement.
{"formula": "Cu2Mg(PO4)2", "space_group": "C2", "property": "refractive index and optical absorption", "method": {"name": "r²SCAN by independent particles, moved to HSE06's gap, without excitons, local fields, phonons or spin–orbit coupling", "program": "dft", "known_error": "We have no test on magnets, and in our tests on 54 other crystals with direct gaps over 1.2 eV, it missed the refractive index measured below the gap by 3% on average."}, "notes": ["The onsets share the error of HSE06's gap. In our tests on nine magnetic oxides of copper, HSE06's gap was always wider than the measured one, by 1.4 eV on average.", "The remaining notes are on the crystal's structure and ground state.", "r²SCAN can choose the wrong magnetic order, or give one to a crystal that really has none."], "caution": "Some of these results are doubtful; see the notes after them.", "structure": {"cell": {"a": 5.51, "b": 9.499, "c": 6.058, "beta": 116.24}, "sites": [["Cu", "2a", 0, 0, 0], ["Cu", "2b", 0, 0.2342, 0.5], ["Mg", "2a", 0, 0.3465, 0], ["P", "2a", 0, 0.6385, 0], ["P", "2b", 0, 0.8936, 0.5], ["O", "4c", 0.043, 0.9924, 0.3225], ["O", "4c", 0.1029, 0.5362, 0.8619], ["O", "4c", 0.2343, 0.7399, 0.1569], ["O", "4c", 0.2494, 0.7985, 0.6456]], "relaxed_in": "r²SCAN", "starting_structure": "a calculated one from the Materials Project"}, "values": {"refractive_index_at_long_wavelengths": 1.75, "electronic_permittivity": 3.08, "refractive_index_at_589_nm": 1.79, "refractive_index_at_589_nm_by_polarisation": {"along b": 1.71, "at 46° from a": 1.81, "at 20° from c": 1.85}, "birefringence_at_long_wavelengths": 0.121, "birefringence_at_589_nm": 0.148, "abbe_number": 26, "onset_of_direct_absorption_at_1_per_μm_eV": 3.79, "onset_above_band_gap_eV": 0.01, "onset_of_direct_absorption_at_10_per_μm_eV": 4.16, "direct_absorption_at_589_nm_per_μm": 0, "efficiency_of_an_ideal_solar_cell_0.5_μm_thick_by_direct_absorption_percent": 0.3}, "ground_state": {"method": "r²SCAN", "program": "dft", "energy_above_hull_meV_per_atom": 75, "magnetic_order": "antiferromagnetic"}, "notes_on_the_results": {"notes": ["Every transition is moved up by 2.34 eV, which makes the least direct gap 3.78 eV, as in HSE06. That is also its band gap.", "The transition across r²SCAN's least direct gap is weak: its Kane energy 2|p|²/m is 0.02 eV, as a mean over polarisations. No transition at that point up to 3.0 eV higher has a mean Kane energy of 1 eV.", "Some polarisation reaches 1 per μm at 3.78 eV, and at 3.90 eV all of them do, a spread of 0.12 eV. The first polarisation lies at 20° from a and the last at 40° from c, 82° apart.", "Up to 11 eV, the mean ε₂, smoothed by 0.1 eV, has peaks of 1.7 at 4.3 eV, 1.6 at 4.7 eV, 0.90 at 6.7 eV and 0.80 at 7.3 eV.", "The shift exceeds the gap that it corrects, so the strength of the absorption near the edge is uncertain. Where that absorption is strong, the index is uncertain too, even at long wavelengths. In a magnet one shift for all transitions is crude, and those within an ion's own shell, which colour many such crystals, are missing. Local fields, which are strong in a molecule or a molecular ion, would lower the index most along its bonds, and can halve the birefringence.", "The remaining notes are on the crystal's structure and ground state.", "Another structure of this formula, one from the Materials Project in space group P1, lies 71 meV per atom below the crystal.", "Without a U, the gap in r²SCAN of a compound with moments on an open d shell can be several times too narrow."]}, "run_times": {"this_property": ["HSE06 single point with band energies (26 atoms, 30 k-points, bands at 6 k-points, spin-polarised): 83 s on 16 vCPUs (AMD EPYC).", "r²SCAN single point with independent-particle optics (26 atoms, 147 k-points, 173 bands, k·p interpolation between the k-points, spin-polarised): 2.5 min on 16 vCPUs (AMD EPYC).", "r²SCAN single point with independent-particle optics (26 atoms, 147 k-points, 1 k-point for the optics, 33 empty bands, spin-polarised): 2.3 min on 16 vCPUs (AMD EPYC).", "Together these used 99 vCPU-minutes."]}}